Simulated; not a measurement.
{"material": "amorphous Al₀.₈Ge₀.₂O₁.₆ on Ge", "family": "amorphous insulators on silicon, germanium and other cubic channels", "design": {"channel": "Ge", "host": "Al", "guest": "Ge", "share": 0.2, "nitrogen": 0}, "what": "one cell of amorphous Al₀.₈Ge₀.₂O₁.₆", "formula": "Al36Ge9O72", "method": "Quenched from the melt with the learned potential PET-MAD, which also gave the vibrations, and relaxed with its cell in r²SCAN (our DFT code). The gap with vibrations is from one snapshot, so its difference from the gap at rest is noisy. A gap is at Γ. It passes over one filled level for every 20 anions, and up to as many empty ones that are spread over fewer than ten atoms. Our DFT code is version 0.2.0, and VASP is version 6.6.1, in our patched build r10. PET-MAD gives forces in two ways, as the gradient of its energy and by a quicker direct prediction, which needn't agree with it. This cell was quenched with the gradient, and the glasses in the method's own check against measurements with the direct forces. The optical permittivity is from r²SCAN in VASP.", "check_against_measurements": {"summary": "This method failed its check, against internal photoemission from one group on 12 channels and photoemission from seven groups on silicon. Between channels, a change in the insulator's conduction edge over the channel's valence edge was 0.68 eV off (root mean square), where 0.5 was allowed and predicting no change gives 0.70. A change of insulator was 0.69 eV off for electrons, against 0.64, and 0.87 for holes, against 0.92. Without silica, both were about twice as far off as predicting no change. Against internal photoemission, the conduction edges of insulators other than silica lay 0.5 eV too low on silicon, on average, and 0.5 eV too high on germanium. Barriers for holes were 0.7 eV too high on average, and Al₂O₃'s and HfO₂'s on silicon 0.9 to 2.3 eV too high. Nine of the alloy channels weren't compared, SiGe among them. The channel's gap, which the barrier for electrons subtracts, is unchecked, as are the density, the permittivity and the bonds.", "properties": {}}, "caveats": ["By our own rule, a cell is partly crystallised if its cations' strongest Bragg peak is over half a perfect crystal's. Glassy ones have 0.15 to 0.4 of it, and some lie between.", "The hybrid's gaps of these glasses can miss those of real films by about 2 eV either way. Silica's is 9.9 eV against a measured 8.9 (Afanas'ev and Stesmans, 2000)."], "quench_ps": 13.8, "partly_crystallised": false, "density_g_cm3": 3.228, "optical_permittivity_zz": 2.678, "gap_ev": {"r2scan": 3.929, "hse06": 5.09, "dielectric_dependent_pbe0": 7.134, "dielectric_dependent_pbe0_with_vibrations": 6.68}, "cations": {"Al": {"anions_around": 4.611, "median_bond_angstrom": 1.817}, "Ge": {"anions_around": 4.333, "median_bond_angstrom": 1.771}}, "largest_force_left_ev_angstrom": 0.024, "structure_from_learned_potential": {"lattice_angstrom": [[11.267, 0.0, 0.0], [0.0, 11.267, 0.0], [0.0, 0.0, 11.267]], "sites_fractional": [["O", 0.3079, 0.1046, 0.5807], ["Al", 0.455, 0.4323, 0.9366], ["O", 0.6825, 0.2322, 0.7632], ["O", 0.192, 0.9734, 0.1073], ["Al", 0.6016, 0.2601, 0.2537], ["O", 0.2124, 0.2502, 0.7787], ["Al", 0.8071, 0.1476, 0.9183], ["O", 0.8007, 0.7847, 0.849], ["O", 0.6837, 0.6175, 0.1743], ["Al", 0.2994, 0.9323, 0.9926], ["O", 0.3141, 0.3237, 0.4448], ["O", 0.4993, 0.7706, 0.4218], ["O", 0.3312, 0.7819, 0.9881], ["O", 0.716, 0.9563, 0.3998], ["O", 0.3705, 0.9292, 0.2408], ["O", 0.1035, 0.1524, 0.226], ["O", 0.4093, 0.6628, 0.687], ["O", 0.9883, 0.3672, 0.1293], ["Al", 0.9108, 0.027, 0.6717], ["Al", 0.0403, 0.2092, 0.5426], ["O", 0.5445, 0.308, 0.955], ["O", 0.8755, 0.0621, 0.815], ["O", 0.9144, 0.9781, 0.2599], ["O", 0.47, 0.5183, 0.5124], ["O", 0.1655, 0.5507, 0.0829], ["Al", 0.724, 0.5119, 0.2791], ["Ge", 0.786, 0.2693, 0.6525], ["O", 0.6043, 0.7966, 0.9936], ["Al", 0.3347, 0.1899, 0.703], ["Al", 0.6895, 0.7666, 0.1279], ["O", 0.0652, 0.39, 0.9046], ["Al", 0.4995, 0.5405, 0.6704], ["O", 0.9444, 0.512, 0.496], ["Al", 0.2267, 0.2314, 0.3228], ["Al", 0.5371, 0.2789, 0.7778], ["O", 0.4541, 0.9906, 0.0164], ["O", 0.2688, 0.7369, 0.2737], ["Al", 0.8867, 0.4495, 0.8385], ["O", 0.0476, 0.7586, 0.9294], ["Ge", 0.2581, 0.6569, 0.6995], ["O", 0.8785, 0.566, 0.9405], ["O", 0.8484, 0.7766, 0.0896], ["O", 0.6345, 0.6048, 0.628], ["Al", 0.2713, 0.2325, 0.9374], ["O", 0.6203, 0.4124, 0.2109], ["Al", 0.4655, 0.7227, 0.0187], ["O", 0.8877, 0.699, 0.3127], ["Al", 0.0795, 0.3296, 0.7489], ["O", 0.5278, 0.2935, 0.3899], ["Al", 0.5314, 0.551, 0.1711], ["Al", 0.0276, 0.0772, 0.3391], ["O", 0.1187, 0.3489, 0.5845], ["O", 0.3478, 0.1701, 0.0622], ["O", 0.4268, 0.5205, 0.2834], ["O", 0.6595, 0.0898, 0.9644], ["Al", 0.5749, 0.6448, 0.4849], ["Al", 0.4152, 0.7859, 0.2886], ["O", 0.0838, 0.5486, 0.2865], ["O", 0.8641, 0.6581, 0.6337], ["O", 0.0779, 0.7925, 0.1889], ["O", 0.5407, 0.1502, 0.1637], ["O", 0.4836, 0.5617, 0.0182], ["Al", 0.1849, 0.4884, 0.9373], ["Ge", 0.1131, 0.4295, 0.1815], ["O", 0.4133, 0.1754, 0.8427], ["O", 0.306, 0.3891, 0.9578], ["O", 0.1484, 0.16, 0.4374], ["Ge", 0.4262, 0.4185, 0.3992], ["O", 0.0135, 0.4809, 0.7317], ["O", 0.7642, 0.3491, 0.5141], ["Al", 0.4242, 0.1861, 0.4798], ["Al", 0.9887, 0.2788, 0.0012], ["Al", 0.9311, 0.8191, 0.2272], ["O", 0.1283, 0.1978, 0.9885], ["O", 0.5788, 0.8895, 0.6157], ["O", 0.8536, 0.434, 0.3052], ["O", 0.196, 0.969, 0.878], ["O", 0.5221, 0.0574, 0.4822], ["O", 0.4925, 0.4375, 0.7833], ["Al", 0.826, 0.2906, 0.3801], ["Al", 0.6084, 0.9542, 0.0219], ["Al", 0.1584, 0.6617, 0.1988], ["Ge", 0.4617, 0.9139, 0.5206], ["O", 0.051, 0.0547, 0.5928], ["O", 0.1276, 0.9523, 0.3704], ["O", 0.354, 0.1425, 0.3248], ["Ge", 0.1104, 0.8547, 0.8204], ["O", 0.9502, 0.2512, 0.6771], ["O", 0.6986, 0.5727, 0.4212], ["O", 0.7407, 0.1915, 0.2872], ["O", 0.7861, 0.1181, 0.5889], ["O", 0.9422, 0.1971, 0.4148], ["O", 0.3115, 0.8955, 0.4989], ["O", 0.4612, 0.2566, 0.6347], ["Al", 0.1972, 0.0147, 0.5077], ["Al", 0.777, 0.5323, 0.5832], ["Al", 0.9414, 0.5628, 0.3508], ["Al", 0.3983, 0.0803, 0.1896], ["O", 0.1842, 0.5956, 0.5726], ["O", 0.2279, 0.5744, 0.8236], ["O", 0.2072, 0.7996, 0.7136], ["O", 0.6831, 0.9262, 0.1616], ["O", 0.9258, 0.1312, 0.0424], ["O", 0.8598, 0.3058, 0.9111], ["O", 0.7901, 0.4336, 0.7124], ["Al", 0.7569, 0.0231, 0.2733], ["Al", 0.6866, 0.9926, 0.5448], ["O", 0.4973, 0.7189, 0.1761], ["O", 0.8084, 0.9102, 0.6176], ["Al", 0.5028, 0.1611, 0.9983], ["Ge", 0.8977, 0.717, 0.9497], ["Al", 0.2045, 0.8901, 0.2467], ["Al", 0.0794, 0.0886, 0.0856], ["Ge", 0.8516, 0.7906, 0.7022], ["Ge", 0.0663, 0.4985, 0.5878], ["O", 0.9885, 0.8752, 0.7249], ["O", 0.2334, 0.356, 0.2302]]}, "structure_after_r2scan": {"lattice_angstrom": [[11.658, -0.151, 0.038], [-0.151, 10.232, -0.436], [0.038, -0.436, 11.997]], "sites_fractional": [["O", 0.2958, 0.1406, 0.5506], ["Al", 0.4564, 0.4211, 0.9416], ["O", 0.6213, 0.197, 0.7013], ["O", 0.184, 0.9504, 0.0838], ["Al", 0.6, 0.2732, 0.2792], ["O", 0.1967, 0.2496, 0.7714], ["Al", 0.8146, 0.1445, 0.9092], ["O", 0.8091, 0.8346, 0.8627], ["O", 0.6891, 0.646, 0.223], ["Al", 0.3436, 0.9402, 0.0358], ["O", 0.2973, 0.4135, 0.4346], ["O", 0.4773, 0.8148, 0.3741], ["O", 0.3613, 0.7761, 0.9874], ["O", 0.7147, 0.9199, 0.3943], ["O", 0.3614, 0.9589, 0.1934], ["O", 0.063, 0.147, 0.1877], ["O", 0.3967, 0.634, 0.7264], ["O", 0.982, 0.3714, 0.1263], ["Al", 0.9172, 0.0419, 0.6439], ["Al", 0.0437, 0.2094, 0.5235], ["O", 0.5349, 0.2759, 0.9424], ["O", 0.8226, 0.111, 0.7647], ["O", 0.9118, 0.9564, 0.2711], ["O", 0.4667, 0.5758, 0.5181], ["O", 0.181, 0.4958, 0.0873], ["Al", 0.7539, 0.549, 0.3201], ["Ge", 0.7623, 0.2381, 0.6678], ["O", 0.6378, 0.7703, 0.9957], ["Al", 0.3132, 0.2273, 0.6792], ["Al", 0.6873, 0.7712, 0.1393], ["O", 0.0457, 0.3808, 0.8883], ["Al", 0.4777, 0.5004, 0.6721], ["O", 0.9881, 0.533, 0.4882], ["Al", 0.2521, 0.2732, 0.3619], ["Al", 0.52, 0.2555, 0.7908], ["O", 0.5022, 0.9755, 0.0075], ["O", 0.2745, 0.7334, 0.2324], ["Al", 0.8914, 0.4476, 0.8379], ["O", 0.0307, 0.8176, 0.94], ["Ge", 0.2559, 0.6661, 0.7486], ["O", 0.8784, 0.5854, 0.9264], ["O", 0.8474, 0.7737, 0.0987], ["O", 0.6206, 0.5712, 0.6552], ["Al", 0.2663, 0.1943, 0.9061], ["O", 0.6419, 0.4266, 0.2415], ["Al", 0.4907, 0.7133, 0.0163], ["O", 0.8953, 0.6477, 0.3025], ["Al", 0.0708, 0.3227, 0.7358], ["O", 0.5217, 0.3234, 0.4069], ["Al", 0.5559, 0.5547, 0.1889], ["Al", 0.0289, 0.0807, 0.3155], ["O", 0.128, 0.3511, 0.5889], ["O", 0.3488, 0.1251, 0.03], ["O", 0.4372, 0.5364, 0.2761], ["O", 0.6885, 0.096, 0.9757], ["Al", 0.5976, 0.6664, 0.5379], ["Al", 0.4112, 0.8092, 0.2492], ["O", 0.1106, 0.4851, 0.2835], ["O", 0.851, 0.6419, 0.6714], ["O", 0.0724, 0.7472, 0.1896], ["O", 0.5119, 0.1951, 0.1721], ["O", 0.5064, 0.5412, 0.0401], ["Al", 0.1843, 0.4602, 0.9412], ["Ge", 0.1246, 0.3357, 0.1582], ["O", 0.3871, 0.1649, 0.7936], ["O", 0.3126, 0.3694, 0.9388], ["O", 0.1383, 0.1842, 0.4061], ["Ge", 0.4325, 0.4702, 0.403], ["O", 0.0003, 0.4765, 0.7225], ["O", 0.7638, 0.349, 0.5408], ["Al", 0.4361, 0.2019, 0.4884], ["Al", 0.9755, 0.2905, 0.9945], ["Al", 0.9314, 0.7839, 0.2276], ["O", 0.1427, 0.241, 0.0179], ["O", 0.5743, 0.8389, 0.57], ["O", 0.8475, 0.4136, 0.3371], ["O", 0.1547, 0.045, 0.8956], ["O", 0.5233, 0.0619, 0.5071], ["O", 0.4989, 0.4292, 0.8026], ["Al", 0.8129, 0.2756, 0.4115], ["Al", 0.6471, 0.9444, 0.0149], ["Al", 0.166, 0.6122, 0.2], ["Ge", 0.4505, 0.9057, 0.4968], ["O", 0.0583, 0.036, 0.5506], ["O", 0.1421, 0.9562, 0.3379], ["O", 0.3644, 0.1588, 0.3504], ["Ge", 0.1009, 0.8971, 0.8318], ["O", 0.9669, 0.2182, 0.6584], ["O", 0.7104, 0.5937, 0.4618], ["O", 0.7184, 0.178, 0.3163], ["O", 0.7868, 0.1086, 0.5578], ["O", 0.9384, 0.1884, 0.4108], ["O", 0.3028, 0.8932, 0.5124], ["O", 0.4249, 0.3283, 0.6177], ["Al", 0.1985, 0.0114, 0.4812], ["Al", 0.7576, 0.5103, 0.6152], ["Al", 0.9735, 0.5135, 0.3451], ["Al", 0.3646, 0.1421, 0.1987], ["O", 0.1775, 0.6337, 0.6225], ["O", 0.1948, 0.58, 0.8517], ["O", 0.2259, 0.8329, 0.7765], ["O", 0.6923, 0.9446, 0.1604], ["O", 0.9456, 0.1128, 0.9836], ["O", 0.8443, 0.3157, 0.9252], ["O", 0.783, 0.4033, 0.7362], ["Al", 0.7603, 0.0073, 0.2882], ["Al", 0.6905, 0.9651, 0.5319], ["O", 0.5176, 0.7427, 0.1623], ["O", 0.8066, 0.8974, 0.6194], ["Al", 0.5193, 0.1472, 0.0241], ["Ge", 0.8924, 0.748, 0.9569], ["Al", 0.1869, 0.8739, 0.2114], ["Al", 0.0874, 0.0745, 0.0436], ["Ge", 0.8523, 0.8007, 0.7212], ["Ge", 0.0729, 0.5144, 0.5985], ["O", 0.9876, 0.9044, 0.73], ["O", 0.2589, 0.2815, 0.2147]]}, "run_times": ["r²SCAN and HSE06 on the channel's crystal in our DFT code (8 atoms): 44 s on 16 vCPUs (Intel Xeon).", "melt and quench of the insulator on the channel with PET-MAD, 10 runs (247 atoms): 576 to 3,037 s each on 16 vCPUs (AMD EPYC, Intel Xeon).", "r²SCAN relaxation of the stack in our DFT code, 10 runs (247 atoms): 176 to 418 s each on 16 vCPUs (AMD EPYC, Intel Xeon).", "melt, quench and vibrations of the glass with PET-MAD, on its energy's gradient, 6 runs (117 atoms): 3,536 to 3,741 s each on 4 vCPUs (AMD EPYC).", "r²SCAN relaxation of the glass in our DFT code, 6 runs (117 atoms): 115 to 601 s each on 16 vCPUs (AMD EPYC, Intel Xeon).", "levels of the glass in our DFT code, once with HSE06 and twice with dielectric-dependent PBE0, 6 runs (117 atoms): 158 to 299 s each on 16 vCPUs (AMD EPYC, Intel Xeon)."]}